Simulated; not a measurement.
{"formula": "InGa", "space_group": "Pmmn", "property": "optical response and colour of a metal", "method": {"name": "r²SCAN", "program": "dft", "known_error": "In our tests on 21 metals, its reflectance near 633 nm missed the measured one by 4 percentage points in the median, but by 19 to 28 in copper, TiN and AuAl₂, and in an earlier test by 38 in VN."}, "notes": ["The spectrum is that of independent particles, without local fields or spin–orbit coupling. The free electrons' damping isn't calculated, but taken as 0.1 eV. The transitions between bands are smeared by 0.1 eV, and their lifetimes, which would smooth peaks and dips, are left out.", "A reflectance is a flat surface's at normal incidence, and the colour is that of its mirror reflection in daylight. They and ε are means over polarisations. The film is free-standing and has that mean ε, and the sunlight is AM1.5G. The sphere is far smaller than the wavelength, and a value for a range is a mean over photon energy.", "The lowest plasmon is taken as the first energy at which ε₁ rises through zero with an ε₂ under 2, or under 5 if that zero is sharp. The strongest peak of energy loss can lie far higher. Over 8 eV ε₁ often grazes zero, so the plasmon can be many eV wide, and another zero could have counted. Its energy hasn't been tested against measurement."], "caution": "The crystal's structure or ground state is in some doubt; see the notes after the results.", "structure": {"origin_choice": 2, "cell": {"a": 3.148, "b": 3.952, "c": 7.173}, "sites": [["In", "2a", 0.25, 0.25, 0.1536], ["Ga", "2a", 0.25, 0.25, 0.5898]], "relaxed_in": "r²SCAN", "starting_structure": "a calculated one from the Alexandria database"}, "values": {"unscreened_plasma_energy_of_free_electrons_eV": 10.27, "least_unscreened_plasma_energy_over_polarisations_eV": 9.14, "polarisation_of_plasmon_and_onset": "along a", "lowest_plasmon_eV": 12.01, "interband_onset_eV": null, "reflectance_percent": {"450 nm": 90, "550 nm": 90, "633 nm": 91, "650 nm": 91}, "permittivity_at_633_nm": {"ε1": -46, "ε2": 17}, "interband_ε2": {"0.5 eV": 81, "0.75 eV": 135, "1 eV": 58, "1.25 eV": 30, "1.5 eV": 25, "2 eV": 14, "3 eV": 5.4, "5 eV": 0.98}, "plasmonic_quality_−ε1/ε2_at_633_nm": 2.8, "colour_CIELAB": {"L*": 96, "a*": 0, "b*": 0, "C*": 1}, "sunlight_absorbed_by_an_opaque_piece_percent": 9, "daylight_through_a_10_nm_film_percent": 12, "width_of_hyperbolic_range_eV": 0.0, "absorption_of_a_small_sphere_in_water_um2_per_um3": {"400 to 700 nm": 3.3, "700 to 1350 nm": 0.87}, "mean_interband_ε2_from_800_to_2500_nm": 63}, "ground_state": {"method": "r²SCAN", "program": "dft", "energy_above_hull_meV_per_atom": 94, "magnetic_order": "none"}, "notes_on_the_results": {"notes": ["The free electrons' plasma energy is 10.27 eV (11.7 along a, 9.8 along b and 9.1 along c). The plasmon is given for light polarised along a, where the crystal conducts best. With the transitions between bands, the lowest plasmon lies at 12.01 eV, where that polarisation's ε₁ rises through zero and ε₂, with the free electrons' part, is 0.04.", "For light polarised along a, the ε₂ of the transitions between bands is already over 1 at 0.3 eV, the lowest energy that is looked at, so no onset is given. But it falls under 1 higher up. Counting only energies below 5 eV, it stays there longest from 3.76 eV, and that stretch lasts up to 20 eV, as far as is looked. A clear window, in which it stays under 1 just above the plasmon, is looked for only where the plasmon lies under 5 eV.", "At 633 nm, depending on the polarisation, it reflects 96% along a, 88% along b and 88% along c, a contrast of 8 points.", "The absorption of a small sphere of it in water has no strong, clear peak between 0.5 and 5 eV, but rises to 42 μm² per μm³ by 5 eV. The sphere's plasmon needs ε₁ near −3.5 and a small ε₂.", "The remaining notes are on the crystal's structure and ground state.", "Started from a learned potential's guess instead, DFT relaxes the crystal into another form, with space group P4/nmm and 22.16 Å³ per atom, which is 4 meV per atom lower.", "Another structure of this formula, one from Alexandria in space group P2_1/m, lies 33 meV per atom below the crystal."]}, "run_times": {"this_property": ["r²SCAN single point with independent-particle optics (4 atoms, 640 k-points, 320-point k-mesh for the optics, 54 bands, k·p interpolation between the k-points): 81 s on 4 vCPUs (Intel Xeon)."]}}